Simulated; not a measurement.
{"formula": "SrTa2O6", "space_group": "Pnma", "property": "the gap in a hybrid made for molecules, with unscreened exchange at long range", "method": {"name": "a long-range corrected hybrid, starting from the crystal as relaxed in r²SCAN", "program": "dft", "settings": {"hybrid": "LC-wPBE"}, "run_in": "LC-ωPBE", "as_run": ["The DFT code calculated the crystal as relaxed in r²SCAN, with no atom moved, in LC-ωPBE, which has no exact exchange at short range and 100% at long range, on PBE."], "in_general": "CAM-B3LYP (Yanai et al., 2004) and LC-ωPBE (Vydrov and Scuseria, 2006) lack a crystal's screening. Spin–orbit coupling and zero-point motion are left out. Allowing for those, in our tests CAM-B3LYP's gaps were 1 to 3 eV too wide in semiconductors and main-group oxides, and LC-ωPBE's 4 to 5, reaching 5 and 7 with partly filled d shells. CAM-B3LYP was within about 1 eV in alkali halides and alkaline-earth fluorides. The DFT code gives the levels and the moments. Our own scripts find the band edges, taking levels between the k-mesh's points from a like hybrid of shorter range."}, "notes": ["The DFT code calculated the crystal as relaxed in r²SCAN, with no atom moved, in LC-ωPBE, which has no exact exchange at short range and 100% at long range, on PBE."], "structure": {"cell": {"a": 11.044, "b": 7.638, "c": 5.625}, "sites": [["Sr", "4c", 0.0394, 0.25, 0.0378], ["Ta", "8d", 0.1426, 0.5043, 0.5354], ["O", "4c", 0.1461, 0.25, 0.4695], ["O", "4c", 0.3702, 0.25, 0.1384], ["O", "8d", 0.0242, 0.5337, 0.2819], ["O", "8d", 0.2134, 0.0489, 0.859]], "relaxed_in": "r²SCAN", "starting_structure": "a measured one from the Crystallography Open Database"}, "values": {"band_gap_by_LC-ωPBE_in_eV": 10.36}, "notes_on_the_results": {"notes": ["Band gap (LC-ωPBE): 10.36 eV, direct, at Γ. r²SCAN's own gap is 3.83 eV, and direct."]}, "run_times": {"this_calculation": ["LC-ωPBE single point (36 atoms, 18 k-points): 1.8 min on 16 vCPUs (AMD EPYC).", "The DFT code, double-range-separated hybrid single point with band energies (36 atoms, 18 k-points, bands at 6 k-points): 3.6 min on 16 vCPUs (AMD EPYC).", "Together these used 86 vCPU-minutes."]}}